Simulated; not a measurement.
{"formula": "PtN2", "space_group": "Pa-3", "property": "band gap", "method": {"name": "HSE06, without phonons or spin–orbit coupling, but for the values that name the coupling", "program": "dft", "known_error": "In our tests on nine compounds of Pd, Pt or Ir without moments, none an oxide, fluoride or chloride, HSE06 missed the measured gap by 0.3 eV on average, either way."}, "notes": ["HSE06's band edges were sought on its k-mesh, at points where the ground state's bands lie at or near their edges, and where its own levels pointed to a narrower gap. So a place that symmetry doesn't fix is usually taken from those bands, and is only rough.", "The change that spin–orbit coupling makes to the gap is from HSE06 made self-consistent with it.", "Coordinates of k are in the reciprocal axes of the conventional cell."], "caution": "The crystal's structure or ground state is in some doubt; see the notes after the results.", "values": {"band_gap_eV": 2.45, "gap_type": "indirect", "valence_top_at": "M", "conduction_bottom_at": "near k = (0.4, 0.4, 0.4)", "least_direct_gap_eV": 2.73, "least_direct_gap_at": "M", "band_gap_with_spin_orbit_eV": 2.44, "least_direct_gap_with_spin_orbit_eV": 2.73}, "structure": {"cell": {"a": 4.82}, "sites": [["Pt", "4a", 0, 0, 0], ["N", "8c", 0.4152, 0.4152, 0.4152]], "relaxed_in": "r²SCAN", "starting_structure": "a calculated one from the Open Quantum Materials Database"}, "ground_state": {"method": "r²SCAN", "program": "dft", "energy_above_hull_meV_per_atom": 359, "band_gap_eV": 1.66, "band_gap_with_spin_orbit_eV": 1.63, "magnetic_order": "none"}, "notes_on_the_results": {"notes": ["The remaining notes are on the crystal's structure and ground state.", "Learned potentials relaxed some other structures of this formula and put them higher, and DFT didn't calculate them, so one may still be lower."]}, "run_times": {"this_property": ["HSE06 single point with band energies, 2 runs (12 atoms): 8 s (32 k-points, bands at 1 k-point) and 59 s (5×5×5 k-mesh, bands at 2 k-points) on 16 vCPUs.", "HSE06+SOC single point with band energies (12 atoms, 32 k-points, bands at 1 k-point): 30 s on 16 vCPUs (AMD EPYC).", "Together these used 26 vCPU-minutes."]}}